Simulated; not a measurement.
{"formula": "C18H11BF5NO", "space_group": "P-1", "property": "Bader charges", "method": {"name": "r²SCAN+rVV10, with Bader's analysis of the density", "program": "our DFT code", "known_error": "In our tests on over 100 crystals, our DFT code's and VASP's mean charges of an element differed by 0.01 e in the median, and by about 0.3 e at most, in perchlorates, where our DFT code's match a calculation with all the electrons."}, "notes": ["Sites are numbered by element in the order of the structure's list, and are given only where an element's atoms differ by 0.05 e or more.", "A Bader charge is not an oxidation state: in a salt it's usually smaller, and in an alloy it also counts how the atoms share the space.", "Our own script averages the atoms' charges, and gives any maximum of the density on a bond between two like atoms of a non-metal or metalloid to those atoms.", "The remaining notes are on the crystal's structure and ground state.", "In a crystal of molecules, the gap in r²SCAN+rVV10 was typically 35 to 45% narrower than by G₀W₀ in our tests."], "values": {"mean_charges_e": {"C": 0.18, "H": 0.09, "B": 2.45, "O": -1.36, "N": -1.52, "F": -0.75}, "charges_of_unlike_sites_e": {"C1": -0.04, "C2": 0.0, "C3": -0.02, "C4": -0.01, "C5": 0.42, "C6": -0.01, "C7": -0.02, "C8": 0.01, "C9": 0.62, "C10": -0.01, "C11": 0.5, "C12": -0.02, "C13": -0.03, "C14": 0.04, "C15": 1.83, "C16": 0.01, "C17": -0.02, "C18": -0.01, "H1": 0.05, "H2": 0.11, "H3": 0.11, "H4": 0.07, "H5": 0.09, "H6": 0.09, "H7": 0.11, "H8": 0.08, "H9": 0.07, "H10": 0.09, "H11": 0.08, "F1": -0.86, "F2": -0.67, "F3": -0.86, "F4": -0.68, "F5": -0.68}, "mean_basin_volumes_Å3": {"C": 9.9, "H": 6.2, "B": 1.2, "O": 14.8, "N": 12.2, "F": 15.2}}, "structure": {"cell": {"a": 7.462, "b": 8.124, "c": 12.635, "alpha": 78.31, "beta": 80.18, "gamma": 76.73}, "sites": [["C", "2i", 0.1313, 0.4799, 0.1171], ["C", "2i", 0.15, 0.5428, 0.2073], ["C", "2i", 0.1693, 0.3033, 0.1151], ["C", "2i", 0.202, 0.8442, 0.6872], ["C", "2i", 0.206, 0.4286, 0.3006], ["C", "2i", 0.2141, 0.9086, 0.7787], ["C", "2i", 0.2258, 0.1895, 0.2052], ["C", "2i", 0.2444, 0.2494, 0.299], ["C", "2i", 0.2581, 0.6047, 0.5833], ["C", "2i", 0.2691, 0.6701, 0.6816], ["C", "2i", 0.28, 0.3754, 0.4817], ["C", "2i", 0.293, 0.799, 0.8659], ["C", "2i", 0.3021, 0.1342, 0.3926], ["C", "2i", 0.2961, 0.4344, 0.5768], ["C", "2i", 0.3026, 0.8674, 0.9657], ["C", "2i", 0.3197, 0.1963, 0.4814], ["C", "2i", 0.3475, 0.5614, 0.7702], ["C", "2i", 0.3591, 0.6255, 0.8617], ["H", "2i", 0.0874, 0.5701, 0.0461], ["H", "2i", 0.1222, 0.6794, 0.2058], ["H", "2i", 0.1382, 0.9288, 0.62], ["H", "2i", 0.1557, 0.2568, 0.0429], ["H", "2i", 0.1606, 0.0436, 0.7819], ["H", "2i", 0.2562, 0.0519, 0.2066], ["H", "2i", 0.3296, -0.0027, 0.392], ["H", "2i", 0.3368, 0.3385, 0.6455], ["H", "2i", 0.3611, 0.1122, 0.555], ["H", "2i", 0.4052, 0.4272, 0.7674], ["H", "2i", 0.4225, 0.5405, 0.9288], ["B", "2i", 0.1956, 0.6874, 0.3919], ["O", "2i", 0.2067, 0.7226, 0.4997], ["N", "2i", 0.2253, 0.488, 0.3927], ["F", "2i", 0.0228, 0.7716, 0.3626], ["F", "2i", 0.1401, 0.8782, 0.0339], ["F", "2i", 0.3341, 0.7518, 0.3168], ["F", "2i", 0.3382, 0.0268, 0.9412], ["F", "2i", 0.4332, 0.7681, 0.0252]], "relaxed_in": "r²SCAN+rVV10", "starting_structure": "a measured one from the Crystallography Open Database"}, "ground_state": {"method": "r²SCAN+rVV10", "program": "our DFT code", "energy_above_hull_meV_per_atom": 236, "magnetic_order": "none"}, "notes_on_the_results": {"notes": ["The basins leave out 3% of the cell, where the density is under 0.001 electrons per bohr³.", "The remaining notes are on the crystal's structure and ground state.", "Its volume ends 5% smaller than in the measured structure from which it began. The calculation leaves out thermal and zero-point expansion."]}, "run_times": {"this_property": ["Our DFT code, r²SCAN+rVV10 single point with Bader charges (74 atoms, 75 k-points): 2.9 min on 16 vCPUs (Intel Xeon)."]}}